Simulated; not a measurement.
{"formula": "Cu2Au3Zn4", "space_group": "C2/m", "property": "orbital make-up of the electronic states", "method": {"name": "r²SCAN, with Löwdin's projections of the states", "program": "our DFT code", "known_error": "In our tests on 61 crystals, our DFT code and VASP agreed within 0.05 eV on a centre and 1 point on a share nine times in ten, but another choice of orbitals often changes a share by 10 to 60% of itself, and typically moves a centre by 0.1 eV, or by 0.3 for an early metal's d and 0.7 for a metal's p."}, "notes": ["Our DFT code projects the states on free atoms' orbitals, made orthogonal by Löwdin's method, and our own script averages over energy, so counts and shares are approximate.", "A shell's centre is the mean energy of the middle 80% of its filled states, over all its element's atoms, and its marks are the means around their 10% and 90% points. Its count includes its share of the bonds, so a formally empty shell has one too.", "In our tests against measurement (in arXiv:1505.05245 and arXiv:2007.11150), r²SCAN put the d states of Zn and Cd 1.6 to 3.2 eV too high.", "Energies are from the Fermi level, and states are counted down to −12 eV, or −17 for Zn 3d. A shell may have gaps between its marks, so its centre is a mean and needn't be a level. Weight in a distant band can pull a mark far out, and the centre too.", "Densities of states are of both spins, and are converged to about 5%, except beside narrow peaks and in dips. Those at the Fermi level are averaged over about 0.1 eV, so beside a steep edge they take in its tail.", "These states are calculated without spin–orbit coupling, which would split Au 5d."], "caution": "Some of these results are doubtful; see the notes after them.", "structure": {"cell": {"a": 8.753, "b": 3.787, "c": 8.29, "beta": 107.89}, "sites": [["Cu", "4i", 0.3363, 0, 0.7849], ["Au", "2a", 0, 0, 0], ["Au", "4i", 0.3301, 0, 0.4244], ["Zn", "4i", 0.0066, 0, 0.3323], ["Zn", "4i", 0.3324, 0, 0.1067]], "relaxed_in": "r²SCAN", "starting_structure": "a calculated one from the Alexandria database"}, "values": {"filled_shells": {"Cu 3d": {"electrons_per_atom": 9.8, "centre_eV": -3.0, "lower_mark_eV": -4.6, "upper_mark_eV": -2.3}, "Au 5d": {"electrons_per_atom": 9.8, "centre_eV": -5.28, "lower_mark_eV": -7.2, "upper_mark_eV": -3.3}, "Zn 3d": {"electrons_per_atom": 10.0, "centre_eV": -7.85, "lower_mark_eV": -8.3, "upper_mark_eV": -6.9}}, "states_at_the_fermi_level_per_eV_per_atom": 0.28, "mean_states_per_eV_per_atom_in_ranges_from_the_fermi_level": {"−1.5 to 0 eV": 0.28, "−0.3 to 0 eV": 0.29, "0 to 0.3 eV": 0.25, "0 to 1.5 eV": 0.22}, "shares_at_the_fermi_level_percent": {"Cu 3d": 8, "Au 5d": 7, "Zn 3d": 1, "the rest": 83}, "states_at_the_fermi_level_per_eV_per_atom_of_its_element": {"Cu 3d": 0.1, "Au 5d": 0.061, "Zn 3d": 0.006}}, "ground_state": {"method": "r²SCAN", "program": "our DFT code", "energy_above_hull_meV_per_atom": 19, "magnetic_order": "none"}, "notes_on_the_results": {"notes": ["Within 1.5 eV of the Fermi level the density of states, per eV and atom and averaged over about 0.1 eV, is highest (0.35) at the lower end of that range. Within 1.5 eV of the Fermi level it is lowest (0.19) at the upper end of that range.", "The rest of the states lies in shells that aren't named, such as most elements' outer s, or in no orbital, as between the atoms. At the Fermi level it is so large that the named shells are a poor description. Most metals' empty p shells aren't projected on, so their neighbours' counts and shares take in part of that weight."]}, "run_times": {"this_property": ["Our DFT code, r²SCAN single point with density of states (9 atoms, 500 k-points, 3,249-point k-mesh for the density of states): 44 s on 16 vCPUs (AMD EPYC)."]}}